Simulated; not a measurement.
{"what": "The passage of one Pt atom through monolayer 1H-WSe₂ with a vacancy of one W and three of its Se neighbours (cut from the upper face).", "series": ["Metals through monolayer 1H-WSe₂ with a vacancy of one W and three of its Se neighbours (cut from the upper face) (the metal changes)", "Pt through openings in monolayer 1H-WSe₂ (the opening changes)"], "method": "Plane-wave PAW DFT in our DFT code, with a smooth cutoff about 570 eV, Gaussian smearing of 0.01 eV, a dipole correction and a search for lower electronic states at each minimum and top. Structures, and every value that names no other method, are from r²SCAN+rVV10 on Γ alone, at its own lattice constant. The values of HSE06+rVV10, rev-vdW-DF2, RPBE are single points at those structures, and not their own minima or saddles. HSE06's rVV10 has our DFT code's own fitted damping. RPBE has no dispersion. Each value under energies includes the change that r²SCAN+rVV10 gave on a Γ-centred 3×3 k-mesh. The periodic cell is neutral, with one guest, and the sheet free-standing, with no substrate, metal film or field. Energies are static, with no zero-point or thermal terms, and with collinear spin and no spin–orbit coupling.", "search": "The learned potential PET-MAD-S 1.6 proposed the structures: it dropped the atom on up to ten spots of each face (or of one, where they're alike) and put it at 16 random places in the sheet, all within 2.5 Å of the defect's middle. The minima and tops given here were then relaxed in r²SCAN+rVV10, with every atom free and the cell fixed, the tops by a climbing elastic band. The atom was also dropped into the widest channel in r²SCAN+rVV10 itself. The path is the lowest over all those hops, which may be joined through copies by symmetry. Hops that looked far lower than the highest weren't climbed. No path was tried on which the atom stays behind in place of one of the sheet's, so a lower route may exist.", "lab_check": "The barriers are unchecked, as we found no measured one for a metal's passage through a known opening. Against related measurements, mostly on supported sheets or bulk crystals, r²SCAN+rVV10 missed two of our marks. Taking a top under the free atom's energy plus 0.3 eV as passable, it gave 4 of 5 reported outcomes (3 of them inferred with DFT's help), but not the only one that was blocked, Au at bilayer silica. For K on graphene it gave a binding 46% (0.46 eV) stronger, and a height just over 7% lower, than those on graphite, against marks of 25% and 7%. It met our marks on 6 bond lengths in graphene's holes (1.2% off on average; 4 are EXAFS fits of N-doped carbon powders) and on adatoms' sites and magnetism (5 of 6 right, but not Co's site).", "known_errors": "The search can miss a lower path or minimum. A second one, with other random starts and twice the effort, moved 5 of 58 random cases' barriers by over 0.1 eV: one down by 0.4 eV (53%), and four up by 8 to 14%. Another learned potential led DFT to a barrier over 0.1 eV lower in 2 of 27 (by 4 to 5%), and to such a deeper minimum in 1 of 28 (by 7% of its binding). Cells about twice as large moved 10 barriers by 0.05 eV on average (1.5% of their mean, but 45% of the smallest), and their binding energies by up to 7%, though the cases that depend most on the k-mesh weren't among them. In 4 cases VASP, on the same structures, differed by up to 0.02 eV in the barrier (at most 8%) and up to 0.13 eV in the binding energy (29% of that one).", "definitions": "A minimum counts if the guest has pulled none of the sheet's atoms from its place and lies within 3.3 Å of the defect's axis, or else only where no other was found. A landing is the lowest such one that an atom dropped from that side relaxed into, which can lie within the sheet, or at which the proposed paths stopped at over 2.2 Å from the middle on that side, if the way from there has the same top. A barrier is the path's top over that landing, so it leaves out the energy to get away again afterwards. The binding energy is the free atom's and the empty sheet's, less that of the deepest minimum that counts, which needn't lie on the path. A height is over the sheet's middle plane, as that lies about the atom. The solid metal is fcc Pt.", "empty_sheet": {"cell": "W26Se51", "unstrained_lattice_constant_A": 3.299, "faces_are_alike": false, "widest_straight_channel_radius_to_the_nuclei_A": 1.76, "cell_moment_muB": {"r²SCAN+rVV10": 0.0, "HSE06+rVV10": 0.0, "rev-vdW-DF2": 0.0, "RPBE": 0.0}, "highest_filled_and_lowest_empty_level_from_the_upper_vacuum_eV": {"r²SCAN+rVV10": [-5.17, -4.31], "HSE06+rVV10": [-5.39, -4.2]}, "about": "This is the lowest form that was found from starts near the plain cut. One whose atoms have hopped to other sites could be lower.", "largest_move_as_the_opening_relaxed_A": 2.64, "rebuilt": "Its lowest form that was found, which is used here, has moved one Se from a height of -1.7 to 0.9 Å."}, "free_atom_moment_muB": {"r²SCAN+rVV10": 2.0, "HSE06+rVV10": 2.0, "rev-vdW-DF2": 2.0, "RPBE": 2.0}, "outcome": "From above the atom relaxes as far as it does from below, so no barrier was found on the way in. What holds it back is the depth of its minimum. Another drop stopped further out, at a height of 1.4 Å and 1.3 eV higher in r²SCAN+rVV10, and the hop in from there wasn't climbed. From below, another drop stopped further out, at a height of -1.8 Å and 1.5 eV higher in r²SCAN+rVV10, and the hop in from there wasn't climbed. In r²SCAN+rVV10 the opening holds the atom 4.0 eV more tightly than the perfect sheet does, so getting away costs more than passing.", "energies": {"barrier_from_above_eV": {"r²SCAN+rVV10": 0.0}, "barrier_from_below_eV": {"r²SCAN+rVV10": 0.0}, "binding_energy_eV": {"r²SCAN+rVV10": 6.71, "HSE06+rVV10": 6.48, "rev-vdW-DF2": 6.63, "RPBE": 5.69}, "deepest_minimum_over_the_solid_metal_eV": {"r²SCAN+rVV10": -0.6}, "deepest_minimum_over_an_adatom_on_the_perfect_sheet_eV": {"r²SCAN+rVV10": -4.02, "HSE06+rVV10": -3.9, "rev-vdW-DF2": -3.96, "RPBE": -3.96}}, "agreement": {"binding_energy": "The 4 functionals span 1.02 eV (15% of r²SCAN+rVV10's value), and agree on the sign."}, "landing_from_above": {"height_A": -0.48, "nearest_neighbours_A": {"Se": [2.43, 2.48, 2.48], "W": [2.87, 2.87]}, "guest_hirshfeld_moment_muB": 0.0, "guest_bader_charge_e": -0.39, "largest_move_of_a_sheet_atom_A": 0.81, "cell_moment_muB": {"r²SCAN+rVV10": 0.0, "HSE06+rVV10": 0.0, "rev-vdW-DF2": 0.0, "RPBE": 0.0}, "highest_filled_and_lowest_empty_level_from_the_upper_vacuum_eV": {"r²SCAN+rVV10": [-5.21, -4.81], "HSE06+rVV10": [-5.52, -4.72]}}, "structures": {"about": "Cartesian positions in Å, from r²SCAN+rVV10, of the guest and of 24 of the sheet's atoms about its way.", "cell": [[14.846, 8.572, 0.0], [-14.846, 8.572, 0.0], [0.0, 0.0, 17.0]], "empty": ["W 3.30 0.01 -0.01", "Se 4.90 -0.91 1.67", "Se 4.91 -0.97 -1.68", "Se -3.05 1.76 1.53", "Se -3.29 1.90 -1.81", "Se 1.18 -0.68 0.91", "W -1.62 2.91 -0.21", "Se 0.07 1.68 -1.38", "W 1.68 2.93 -0.11", "Se 3.20 1.92 1.63", "Se 3.30 1.84 -1.72", "Se 1.62 4.75 1.62", "Se 1.69 4.78 -1.76", "W -1.69 -2.92 -0.11", "Se -0.06 -3.73 1.63", "Se 0.05 -3.77 -1.72", "W 1.64 -2.86 -0.01", "Se 3.24 -3.79 1.67", "Se 3.29 -3.77 -1.68", "Se -3.30 -3.78 1.62", "Se -3.30 -3.86 -1.76", "Se -4.87 -0.95 1.58", "W -3.34 -0.05 -0.21", "Se -1.42 -0.90 -1.38"], "landing_from_above": ["Pt 0.35 -0.21 -0.41", "W 3.18 -0.05 0.05", "Se 4.89 -0.91 1.70", "Se 4.84 -0.96 -1.62", "Se -2.99 1.73 1.47", "Se -3.23 1.86 -1.76", "Se 1.46 -0.84 1.66", "W -1.47 2.89 -0.21", "Se 0.08 1.79 -1.84", "W 1.50 2.91 -0.16", "Se 3.12 1.95 1.59", "Se 3.24 1.82 -1.67", "Se 1.58 4.71 1.60", "Se 1.68 4.77 -1.78", "W -1.77 -2.75 -0.16", "Se -0.12 -3.68 1.60", "Se 0.04 -3.71 -1.67", "W 1.63 -2.73 0.05", "Se 3.23 -3.78 1.70", "Se 3.25 -3.71 -1.62", "Se -3.29 -3.72 1.60", "Se -3.29 -3.84 -1.78", "Se -4.82 -0.98 1.58", "W -3.24 -0.17 -0.21", "Se -1.51 -0.96 -1.84"]}, "run_times": ["relaxation with r²SCAN+rVV10 in our DFT code (3 atoms): 8 s on 8 vCPUs (AMD EPYC).", "starting structures, relaxed by the learned potential PET-MAD-S 1.6 (77 atoms): 71 s on 4 vCPUs (AMD EPYC).", "r²SCAN+rVV10 relaxations in our DFT code, with searches for lower electronic states, 31 runs (77 to 78 atoms): 154 to 1,353 s each on 16 vCPUs (AMD EPYC, Intel Xeon).", "a search for resting places and paths, by the learned potential PET-MAD-S 1.6 (78 atoms): 280 s on 8 vCPUs (AMD EPYC).", "single points in our DFT code, with searches for lower electronic states, by r²SCAN+rVV10, rev-vdW-DF2, RPBE (78 atoms): 1,753 s on 32 vCPUs (Intel Xeon).", "single points in our DFT code, with searches for lower electronic states, by r²SCAN+rVV10, rev-vdW-DF2, RPBE, 3 runs (1 to 78 atoms): 229 to 2,660 s each on 16 vCPUs (AMD EPYC).", "HSE06+rVV10 single point in our DFT code, started from r²SCAN+rVV10's, with searches for lower electronic states, 4 runs (1 to 78 atoms): 45 to 199 s each on one H200.", "r²SCAN+rVV10 relaxation of the solid metal in our DFT code (1 atoms): 10 s on 8 vCPUs (AMD EPYC)."]}